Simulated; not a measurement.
{"formula": "LiInS2", "space_group": "Pna2_1", "property": "phonon spectrum", "method": {"name": "harmonic phonons by finite displacements in r²SCAN", "program": "The DFT code for the forces and phonopy 4.13 for the interpolation, with our own scripts for the force constants and sums", "known_error": "In our tests of r²SCAN on insulators without moments, the highest optical frequency at Γ, without any longitudinal shift, was typically 1.3% from the measured one (91 crystals) and the entropy at 298 K 1.2% (62), with nine in ten within about 6 and 4%, but one soft polar mode was 30% too low."}, "notes": ["The force constants are from frozen waves at 8 distinct wavevectors, on a superlattice that is at least 13 Å across.", "The LO–TO splitting is from Born charges and ε∞ found by perturbation theory with r²SCAN.", "The optical frequencies at Γ are without the shift of the longitudinal modes.", "The sums over the modes are given whether or not the crystal survives to each temperature, and leave out anharmonicity and thermal expansion.", "An instability between the calculated wavevectors could be missed, as could a weak one to a uniform strain.", "The Debye temperature is that of a Debye spectrum with the same mean frequency, and can lie far from the usual one, which rests on the sound waves.", "The dispersion's lines are in the reciprocal axes of the conventional cell, and run from Γ up to the wave that doubles the primitive cell. A point with * is interpolated, which is least sure for the lowest branches, and can make a real mode imaginary. At ζ = 0 the longitudinal modes have their shift for that direction.", "Wavevectors q are in the reciprocal axes of the conventional cell.", "The remaining notes are on the crystal's structure and ground state.", "The gap in r²SCAN is typically 20 to 30% too narrow, by our tests."], "values": {"has_imaginary_modes": false, "highest_frequency_cm-1": 410, "optical_frequencies_at_gamma_cm-1": [56, 60, 61, 68, 88, 94, 95, 105, 115, 117, 127, 128, 131, 145, 158, 167, 191, 251, 263, 264, 269, 272, 283, 292, 299, 307, 312, 313, 318, 318, 324, 326, 327, 338, 340, 343, 345, 348, 348, 351, 358, 361, 362, 366, 380], "highest_longitudinal_frequency_at_gamma_cm-1": 410, "frequencies_at_zone_boundary_cm-1": {"q = (0, 1/2, 0)": [43, 43, 44, 44, 65, 65, 92, 92, 97, 97, 99, 99, 126, 126, 140, 140, 148, 148, 173, 173, 250, 250, 266, 266, 280, 280, 296, 296, 306, 306, 317, 317, 324, 324, 330, 330, 340, 340, 345, 345, 350, 350, 356, 356, 360, 360, 399, 399], "q = (0, 0, 1/2)": [44, 44, 45, 45, 67, 67, 74, 74, 87, 87, 91, 91, 120, 120, 125, 125, 145, 145, 191, 191, 256, 256, 274, 274, 290, 290, 298, 298, 309, 309, 311, 311, 319, 319, 330, 330, 343, 343, 344, 344, 353, 353, 360, 360, 373, 373, 389, 389], "q = (1/2, 0, 0)": [45, 45, 47, 47, 58, 58, 87, 87, 89, 89, 97, 97, 122, 122, 135, 135, 143, 143, 177, 177, 256, 256, 271, 271, 283, 283, 292, 292, 314, 314, 316, 316, 321, 321, 326, 326, 340, 340, 348, 348, 351, 351, 352, 352, 363, 363, 396, 396], "q = (1/2, 1/2, 0)": [52, 52, 52, 52, 72, 72, 89, 89, 95, 95, 96, 96, 130, 130, 134, 134, 146, 146, 167, 167, 252, 252, 274, 274, 274, 274, 298, 298, 313, 313, 315, 315, 319, 319, 327, 327, 340, 340, 342, 342, 354, 354, 358, 358, 363, 363, 396, 396], "q = (0, 1/2, 1/2)": [53, 53, 58, 58, 67, 67, 79, 79, 93, 93, 97, 97, 114, 114, 134, 134, 147, 147, 181, 181, 250, 250, 276, 276, 284, 284, 301, 301, 304, 304, 310, 310, 318, 318, 332, 332, 346, 346, 349, 349, 351, 351, 360, 360, 367, 367, 395, 395], "q = (1/2, 0, 1/2)": [58, 58, 58, 58, 73, 73, 73, 73, 88, 88, 88, 88, 113, 113, 113, 113, 166, 166, 166, 166, 268, 268, 268, 268, 296, 296, 296, 296, 308, 308, 308, 308, 324, 324, 324, 324, 344, 344, 344, 344, 359, 359, 359, 359, 382, 382, 382, 382], "q = (1/2, 1/2, 1/2)": [62, 62, 62, 62, 71, 71, 75, 75, 95, 95, 96, 96, 116, 116, 124, 124, 159, 159, 166, 166, 260, 260, 261, 261, 296, 296, 300, 300, 307, 307, 312, 312, 319, 319, 321, 321, 344, 344, 347, 347, 359, 359, 362, 362, 380, 380, 384, 384]}, "dispersion_cm-1": {"(ζ, 0, 0)": {"ζ = 0": [0, 0, 0, 56, 60, 61, 68, 88, 94, 95, 105, 115, 117, 128, 131, 135, 145, 158, 167, 191, 251, 264, 264, 269, 272, 283, 293, 299, 307, 313, 318, 319, 323, 326, 327, 331, 338, 340, 343, 345, 348, 351, 351, 359, 361, 366, 380, 408], "ζ = 1/4*": [25, 26, 48, 56, 59, 64, 69, 87, 89, 95, 102, 106, 116, 125, 127, 137, 143, 155, 171, 187, 253, 260, 268, 274, 276, 280, 294, 294, 312, 313, 317, 319, 322, 323, 327, 328, 339, 339, 343, 346, 351, 351, 352, 355, 362, 364, 386, 405], "ζ = 1/2": [45, 45, 47, 47, 58, 58, 87, 87, 89, 89, 97, 97, 122, 122, 135, 135, 143, 143, 177, 177, 256, 256, 271, 271, 283, 283, 292, 292, 314, 314, 316, 316, 321, 321, 326, 326, 340, 340, 348, 348, 351, 351, 352, 352, 363, 363, 396, 396]}, "(0, ζ, 0)": {"ζ = 0": [0, 0, 0, 56, 60, 61, 68, 88, 93, 95, 105, 115, 117, 127, 128, 131, 146, 158, 167, 191, 251, 263, 264, 269, 281, 284, 293, 299, 307, 312, 313, 318, 322, 324, 326, 329, 338, 340, 345, 346, 348, 348, 358, 361, 361, 362, 380, 410], "ζ = 1/4*": [23, 23, 40, 55, 59, 67, 77, 91, 94, 95, 103, 108, 120, 126, 134, 138, 146, 153, 167, 185, 250, 258, 264, 268, 281, 287, 288, 300, 307, 307, 317, 317, 323, 324, 327, 329, 340, 340, 345, 346, 347, 349, 358, 359, 361, 361, 387, 408], "ζ = 1/2": [43, 43, 44, 44, 65, 65, 92, 92, 97, 97, 99, 99, 126, 126, 140, 140, 148, 148, 173, 173, 250, 250, 266, 266, 280, 280, 296, 296, 306, 306, 317, 317, 324, 324, 330, 330, 340, 340, 345, 345, 350, 350, 356, 356, 360, 360, 399, 399]}, "(0, 0, ζ)": {"ζ = 0": [0, 0, 0, 56, 60, 61, 68, 88, 93, 95, 105, 115, 117, 127, 128, 138, 145, 158, 167, 191, 251, 263, 265, 272, 275, 283, 293, 299, 307, 312, 313, 319, 324, 326, 327, 328, 339, 340, 343, 348, 348, 351, 358, 361, 362, 366, 380, 402], "ζ = 1/4*": [26, 27, 52, 56, 57, 65, 67, 86, 86, 90, 99, 103, 118, 121, 127, 129, 132, 165, 176, 194, 258, 259, 260, 275, 287, 287, 291, 301, 307, 311, 314, 314, 320, 325, 327, 329, 340, 341, 345, 346, 350, 351, 360, 361, 368, 372, 377, 399], "ζ = 1/2": [44, 44, 45, 45, 67, 67, 74, 74, 87, 87, 91, 91, 120, 120, 125, 125, 145, 145, 191, 191, 256, 256, 274, 274, 290, 290, 298, 298, 309, 309, 311, 311, 319, 319, 330, 330, 343, 343, 344, 344, 353, 353, 360, 360, 373, 373, 389, 389]}}, "density_of_states": {"bin_width_cm-1": 25, "percent_of_modes": [0, 3, 10, 10, 7, 6, 4, 2, 0, 0, 8, 8, 14, 12, 12, 4, 0]}, "mean_frequency_cm-1": 231, "mean_frequency_by_element_cm-1": {"Li": 327, "In": 126, "S": 236}, "debye_temperature_of_the_mean_frequency_K": 443, "widest_gap_cm-1": 55, "branch_groups": [{"branches": 20, "range_cm-1": [0, 194], "kinetic_energy_percent": {"In": 47, "S": 46}}, {"branches": 16, "range_cm-1": [249, 332], "kinetic_energy_percent": {"S": 76, "In": 15}}, {"branches": 12, "range_cm-1": [338, 410], "kinetic_energy_percent": {"Li": 78, "S": 21}}], "zero_point_energy_meV_per_atom": 43.0, "vibrational_free_energy_meV_per_atom": {"50 K": 42, "100 K": 39, "200 K": 24, "298 K": -1, "600 K": -118, "1000 K": -332}, "vibrational_entropy_J_per_K_mol_atoms": {"50 K": 3.4, "100 K": 9.3, "200 K": 20.2, "298 K": 28.5, "600 K": 44.8, "1000 K": 57.3}, "isochoric_heat_capacity_J_per_K_mol_atoms": {"50 K": 5.8, "100 K": 11.8, "200 K": 19.3, "298 K": 22.1, "600 K": 24.2, "1000 K": 24.7}, "isochoric_specific_heat_at_298_K_J_per_g_K": 0.475, "mean_on_site_force_constant_N_per_m": {"Li": 46, "In": 167, "S": 124}, "rms_displacement_along_one_axis_at_298_K_Å": {"Li": 0.146, "In": 0.113, "S": 0.116}, "rms_displacement_along_one_axis_at_0_K_Å": {"Li": 0.093, "In": 0.042, "S": 0.055}, "rms_displacement_by_axis_at_298_K_Å": {"Li": {"a": 0.145, "b": 0.143, "c": 0.148}, "In": {"a": 0.111, "b": 0.115, "c": 0.114}, "S": {"a": 0.116, "b": 0.115, "c": 0.115}}}, "measured": ["The measured heat capacity is 23.23 J/(K·mol of atoms), at 300 K, by calorimetry against alumina (Fossier et al., arXiv:physics/0307082, 2003).", "The measured highest infrared-active phonon that isn't an LO mode is 400 cm⁻¹, at room temperature, by infrared reflectivity, on a single crystal (Fossier et al., arXiv:physics/0307082, 2003).", "A measured heat capacity is at constant pressure, and so tends to lie above one at constant volume. It also includes any share of the spins and of the conduction electrons.", "A measured frequency includes anharmonicity, which a harmonic one leaves out, and a mode that the measurement doesn't see can lie higher.", "Measured: heat capacity 92.8 J/(mol K) (300 K).", "Measured: heat capacity 92.92 J/(mol K) (orthorhombic wurtzite-type (beta-NaFeO2 type), 300 K, calorimetry with Al2O3 reference).", "Measured: highest zone-centre phonon 400.4 cm⁻¹ (single crystal, polarized infrared reflectivity fit)."], "structure": {"cell": {"a": 6.934, "b": 8.095, "c": 6.527}, "sites": [["Li", "4a", 0.0852, 0.1242, 0], ["In", "4a", 0.0812, 0.6256, 0.0019], ["S", "4a", 0.081, 0.6279, 0.3818], ["S", "4a", 0.083, 0.1231, 0.3751]], "relaxed_in": "r²SCAN", "starting_structure": "a measured one from the Crystallography Open Database"}, "ground_state": {"method": "r²SCAN", "program": "dft", "energy_above_hull_meV_per_atom": 0, "magnetic_order": "none"}, "notes_on_the_results": {"notes": ["The zone's boundary is listed only where a wave doubles the cell. The softest mode there has 71% of its kinetic energy on In and 27% on S. In moves furthest."]}, "run_times": {"this_property": ["r²SCAN single point (16 atoms, 4×4×4 k-mesh): 22 s on 4 vCPUs (AMD EPYC).", "r²SCAN single point, 108 runs: from 6 s (16 atoms, 4×4×4 k-mesh) to 22 s (32 atoms, 32 k-points) on 16 vCPUs, summing to 26 min.", "r²SCAN DFPT permittivity and Born charges with their ground state (16 atoms, 48 k-points, further k-points of its own for the field's response): 1.8 min on 4 vCPUs (Intel Xeon 6975P-C).", "phonopy, phonon spectrum and thermal properties from given force constants (16 atoms): 3 s on 4 vCPUs (AMD EPYC).", "phonopy, phonon density of states from given force constants (16 atoms): 2 s on 4 vCPUs (AMD EPYC).", "phonopy, phonon dispersion from given force constants (16 atoms): 2 s on 4 vCPUs (AMD EPYC).", "Together these used 7.0 vCPU-hours."]}}